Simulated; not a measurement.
{"formula": "Tl2PbMo2O8", "space_group": "R-3m", "property": "lattice thermal conductivity", "of": {"temperature_K": 300}, "method": {"name": "harmonic phonons by finite displacements in r²SCAN", "program": "Our DFT code for the forces and phonopy 4.13 for the interpolation, with our own scripts for the force constants and sums", "known_error": "In our tests of r²SCAN, 11 of 136 crystals with a measured structure had an imaginary mode, and in 7 crystals whose lowest mode was at 20i to 73i cm⁻¹, VASP's lay within 9 cm⁻¹ of it."}, "notes": ["Wavevectors q are in the reciprocal axes of the conventional cell.", "The vibrations are calculated without spin–orbit coupling, which can shift them with such heavy atoms.", "The remaining notes are on the crystal's structure and ground state.", "In a wide-gap oxide of Ti, V, Nb, Ta, Mo or W, the gap in r²SCAN is typically 0 to 15% below the measured edge of absorption, by our tests.", "With spin–orbit coupling a gap in r²SCAN is usually too narrow, so it needn't be nearer the real one than the gap without."], "caution": "Some of these results are doubtful; see the notes after them.", "values": {"conductivity_W_per_m_K": null}, "structure": {"cell": {"a": 6.05, "c": 21.601}, "sites": [["Tl", "6c", 0, 0, 0.1922], ["Pb", "3a", 0, 0, 0], ["Mo", "6c", 0, 0, 0.3948], ["O", "6c", 0, 0, 0.314], ["O", "18h", 0.1612, 0.8388, 0.5794]], "relaxed_in": "r²SCAN", "starting_structure": "a calculated one from the Materials Cloud three-dimensional crystals database, as copied in the data set Massive Atomic Diversity"}, "ground_state": {"method": "r²SCAN", "program": "our DFT code", "energy_above_hull_meV_per_atom": 25, "magnetic_order": "none"}, "notes_on_the_results": {"notes": ["No conductivity was calculated, since the Boltzmann equation needs every phonon to be real.", "There are imaginary modes at 4 of the 4 wavevectors that were calculated. The lowest calculated mode is 87i cm⁻¹ at q = (1/2, 0, 1/2). It has 95% of its kinetic energy on O. O moves furthest. So the crystal would distort at 0 K, unless zero-point motion prevents it. Heat can make such a structure stable, which harmonic phonons can't show."]}, "run_times": {"this_property": ["Our DFT code, r²SCAN single point, 13 runs (13 atoms, 4×4×4 k-mesh): 8 to 23 s each on 4 vCPUs (AMD EPYC), summing to 3.6 min.", "Our DFT code, r²SCAN single point, 32 runs (26 atoms, 32 k-points): 8 to 17 s each on 16 vCPUs (AMD EPYC), summing to 6.6 min.", "Our DFT code, r²SCAN DFPT permittivity and Born charges with their ground state (13 atoms, 50 k-points, further k-points of its own for the field's response): 10 s on 16 vCPUs (AMD EPYC).", "phonopy, phonon spectrum and thermal properties from given force constants (13 atoms): 3 s on 4 vCPUs (AMD EPYC).", "phonopy, phonon density of states from given force constants (13 atoms): 2 s on 4 vCPUs (AMD EPYC).", "Together these used 2.1 vCPU-hours."]}}